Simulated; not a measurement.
{"title": "Electromigration: the electrons' wind on dissolved Si as it jumps into a vacancy of Ag", "method": "Plane-wave PAW DFT, at 570 eV with a Fermi–Dirac smearing of 0.1 eV and no spin–orbit coupling, in a cell of 64 sites at the cold lattice. r²SCAN relaxed this named jump's ends, from shaken starts, and its path, by a nudged elastic band of five images, and searched its start and top for lower electronic states. Other routes through the crystal weren't searched here. On a spline through that band, and with no further relaxation, 11 images (half of them by symmetry) gave self-consistent Hamiltonians on 5×5×5 k-points, which the program projected on s, p and d orbitals on 2×2×2. The highest energy is that of a parabola through the top three. The wind is from our own script, and not from that program. It sets each Hamiltonian into the infinite crystal, solves for the scattered waves at the Fermi level (broadened by 0.06 eV) to all orders, fills them as a current would with one relaxation time for all, and sums their work on the atom and its yielding neighbours. Between images it interpolates the Hamiltonians by a cubic, and takes more points of that wherever the force peaks. PBEsol, RPBE and LAK take the same path, scaled to each one's own volume of the crystal, and start from the same spin state. This is a jump in the bulk, whereas atoms in a thin line mostly move along its boundaries and faces. LAK's energies aren't given.", "our tests": "From cells of 64 sites to ones of 108 or 125, r²SCAN's K changed by 1 to 11% for the own atoms of Al, Cu and Mo, by 9 µΩ·cm (over half of a value near zero) for Rh's, and by 40% for Ni in NiAl. From about 100 sites to twice as many, it changed by 7% for that jump and by 4% for one of Al in CuAl2. Twice as many images changed it by 2% or less for Mn in Cu and Nb in Al3Nb, by 3 and 12 µΩ·cm (17% and nearly all, of values near zero) for Ir in IrAl and Rh in RhSi, and by 6 to 48% for Co in Cu, Rh, Ir, W and Co2Si, whose electronic state seems to switch on the way. A band of 11 images changed it by at most 5% in five crooked jumps, and twice the broadening raised Mo's by 11%. On unrelaxed jumps in PBEsol, a rough second route through the program's own linear response gave the force at the top within about 15% in Cu and Al and 35% in Mo. The single relaxation time is untested, and matters most where electrons and holes nearly cancel.", "lab check": "This method missed its lab check. Against 14 firmly measured effective charges times resistivities, nearly all in noble or simple metals, the main method had the wrong sign in 1 (sodium, whose cold cell distorted), and erred by a factor of 1.7 on average, with a wrong sign counted as tenfold. Against 14 less certain ones it had the wrong sign in 4, and the factor was 3.3. In transition metals its sign was wrong in 3 of 4. Most measurements include the direct force, and laboratories differ severalfold. We found none for Ru, Mo, Rh, Ir, W or a compound.", "host": {"formula": "Ag", "structure": "fcc", "space group": "Fm-3m (225)", "a, b and c in r²SCAN, Å": [4.105, 4.105, 4.105]}, "jump": {"sites": "from the Ag site to another", "length, Å": 2.9, "in units of a, b and c": [0.0, 0.5, 0.5]}, "result": {"about": "K is the current's work over the whole jump, divided by the jump's length, the charge e and the current density. It's negative where the atom is pushed along the electrons' flow, towards the anode, and K over the metal's resistivity is the wind's part of this jump's effective charge Z*. The field's direct force isn't in it. An element's measured Z* combines all the jumps that carry it through the crystal, and a solute's also has the flow of vacancies around it.", "the wind's coefficient K, in µΩ·cm, for a current along the jump": {"r²SCAN": -559, "PBEsol": -494, "RPBE": -605, "LAK": -683}, "K with the Fermi level 0.05 eV lower and higher, in r²SCAN": [-561, -558], "direction": "As calculated, with the current along the jump, the wind pushes it along the electrons' flow in each method, and their range is 32% of their mean.", "the size of its mean force at 10 MA/cm², in r²SCAN, eV/µm": 0.56, "the highest energy over the start, with no current, eV": {"r²SCAN": 0.37, "PBEsol": 0.43, "RPBE": 0.34}, "rates": {"about": "The common logarithm of (kT/h) exp(−E/kT), per second, for this jump once the vacancy is there, with the highest energy as E. The prefactor is assumed, so it may be a power of ten or two off. In our tests, larger cells changed such barriers by up to 7%, or by up to about 2.5 powers of ten at 105 °C.", "105 °C": {"r²SCAN": 8.0, "PBEsol": 7.2, "RPBE": 8.4}, "400 °C": {"r²SCAN": 10.4, "PBEsol": 9.9, "RPBE": 10.6}}}, "along the path, in r²SCAN": {"the atom's progress along the jump at each image, Å": [-0.01, 0.27, 0.55, 0.85, 1.15, 1.45, 1.75, 2.05, 2.35, 2.63, 2.91], "energy at each image, eV": [0.0, 0.04, 0.14, 0.25, 0.34, 0.37, 0.34, 0.25, 0.14, 0.04, 0.0], "K in each stretch between images, µΩ·cm": [-526, -539, -560, -574, -583, -583, -573, -561, -540, -528], "its nearest atoms in r²SCAN, Å": {"at the start": ["2 Ag at 2.81", "2 Ag at 2.82", "1 Ag at 2.84", "2 Ag at 2.88", "4 Ag at 2.89"], "at the top": ["2 Ag at 2.53", "2 Ag at 2.54"]}, "the whole defect's resistivity, µΩ·cm per at.%": {"by our script, with Ziman's formula, along the jump": {"at the start": 7.54, "at the middle image": 9.37}, "at the start, as a mean over directions": {"by that formula": 6.94, "by the program's own solver, in r²SCAN": 6.77}}}, "series": ["The electrons' wind on dissolved Si in conductors for wiring", "The electrons' wind on atoms that jump 2.90 Å into a vacancy of Ag"], "structures, in r²SCAN": {"crystal": {"primitive vectors, Å": [[0.0, 2.0523, 2.0523], [2.0523, 0.0, 2.0523], [2.0523, 2.0523, 0.0]], "atoms, Å": ["Ag 0 0 0"], "supercell, in primitive vectors": [[4, 0, 0], [0, 4, 0], [0, 0, 4]]}, "the jump's two sites, Å": [[0.0, 0.0, 0.0], [0.0, 2.0523, 2.0523]], "the atom and its nearest at the start, from its first site": ["Si -0.004 -0.006 -0.004", "Ag -1.942 2.022 0.036", "Ag -1.945 0.038 2.023", "Ag 1.953 0.036 2.025", "Ag 1.953 2.024 0.036", "Ag -0.002 -2.011 -2.01", "Ag -0.001 -2.044 2.034", "Ag 0.004 2.033 -2.043", "Ag 2.041 -2.042 0.001", "Ag -2.049 -2.046 0.002", "Ag 2.044 0 -2.042", "Ag -2.049 0 -2.049", "Ag -4.103 0.011 0.005", "Ag 4.105 0.007 0.011", "Ag -0.005 -4.122 0.003", "Ag -0.003 0.002 -4.121", "Ag 0.004 0.018 4.117", "Ag 0.005 4.118 0.017"], "the atom and its nearest at the top, from its first site": ["Si 0 1.027 1.026", "Ag 2.089 0.012 2.04", "Ag -2.089 2.041 0.012", "Ag 2.091 2.039 0.01", "Ag -2.091 0.013 2.042", "Ag -0.001 1.995 -1.986", "Ag 0.001 0.057 4.038", "Ag 0.003 4.04 0.053", "Ag -0.003 -1.988 1.999", "Ag -2.048 4.088 2.062", "Ag 2.047 -2.035 -0.009", "Ag -2.049 2.062 4.089", "Ag 2.049 -0.01 -2.037", "Ag -2.052 -2.038 -0.01", "Ag 2.052 4.091 2.062", "Ag -2.054 -0.012 -2.038", "Ag 2.054 2.064 4.091", "Ag 0.002 4.068 4.068", "Ag -0.002 -2.016 -2.016"]}, "run_times": ["r²SCAN relaxation of the perfect crystal (1 atoms): 7 s on 8 vCPUs (AMD EPYC).", "r²SCAN relaxations and nudged elastic band in the DFT code (63 atoms): 2,251 s on 16 vCPUs (AMD EPYC).", "r²SCAN single points along a jump, with their models in local orbitals, in the DFT code (63 atoms): 2,993 s on 16 vCPUs (Intel Xeon).", "PBEsol stresses of the perfect crystal, for its volume, in the DFT code (1 atoms): 8 s on 8 vCPUs (AMD EPYC).", "PBEsol single points along a jump, with their models in local orbitals, in the DFT code (63 atoms): 1,375 s on 16 vCPUs (Intel Xeon Platinum 8488C).", "RPBE stresses of the perfect crystal, for its volume, in the DFT code (1 atoms): 8 s on 8 vCPUs (AMD EPYC).", "RPBE single points along a jump, with their models in local orbitals, in the DFT code (63 atoms): 1,116 s on 16 vCPUs (AMD EPYC 9755).", "LAK stresses of the perfect crystal, for its volume, in the DFT code (1 atoms): 7 s on 8 vCPUs (AMD EPYC).", "LAK single points along a jump, with their models in local orbitals, in the DFT code (63 atoms): 797 s on 16 vCPUs (AMD EPYC).", "r²SCAN residual resistivity in the DFT code (63 atoms): 162 s on 16 vCPUs (Intel Xeon 6975P-C)."]}